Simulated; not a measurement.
{"formula": "HgSe", "space_group": "F-43m", "property": "electron–phonon coupling and superconductivity", "method": {"name": "An attempt at harmonic phonons and their coupling to the electrons by linear response in PBEsol, with spin–orbit coupling, and then at the isotropic Eliashberg equations, with an assumed μ* of 0.13, the conventional value (arXiv:cond-mat/9604124), which we take at the phonons' root mean square energy", "program": "dft"}, "notes": ["The second relaxation and the linear response have no dispersion forces.", "The second relaxation has no spin–orbit coupling.", "It's in PBEsol since the DFT code's linear response in r²SCAN doesn't take spin–orbit coupling.", "The remaining notes are on the crystal's structure and ground state.", "A real form can lie above another if it is made at high pressure or temperature. DFT can also misrank two forms, as r²SCAN puts rutile above anatase, and hcp Co above bcc."], "caution": "Some of these results are doubtful; see the notes after them.", "values": {"electron_phonon_coupling_lambda": null, "superconducting_temperature_K": null}, "structure": {"cell": {"a": 6.145}, "sites": [["Hg", "4a", 0, 0, 0], ["Se", "4c", 0.25, 0.25, 0.25]], "relaxed_in": "r²SCAN+rVV10", "starting_structure": "a measured one from the Crystallography Open Database"}, "ground_state": {"method": "r²SCAN+rVV10", "program": "dft", "energy_above_hull_meV_per_atom": 24, "magnetic_order": "none"}, "notes_on_the_results": {"notes": ["No value is given. It is a semimetal or a poor metal, with a plasma energy of 0.1 eV in PBEsol, whose few carriers depend too much on the functional and the mesh. There were 2 runs, in which the phonons' mesh, the k-points and the Fermi surface's mesh stood for supercells of the following widths. At 13, 39 and 95 Å, the run couldn't be completed. At 17, 35 and 113 Å, the plasma energy was too low, and λ was 0.004.", "The run's numbers follow all the same. They may be far off.", "The DFT code relaxed the crystal again in PBEsol, where its volume is 0.6% smaller. Linear response gave its harmonic phonons and their coupling to the electrons, with spin–orbit coupling, on a mesh that stands for a supercell 17 Å wide. The electrons' smearing of 0.4 eV, with which the phonons were calculated, can hide a weak charge-density wave. For the sums over the Fermi surface, the phonons and their coupling were interpolated onto a much denser mesh.", "Coupling: λ = 0.00, with 0.01 states per eV per atom at PBEsol's Fermi level. The phonons that couple have a logarithmic mean of 1.9 meV and a root mean square of 8.5 meV, so λ⟨ω²⟩ = 0 meV². That product goes inversely as the mass of the atoms that move, so it weighs light atoms most, and compares the strength of scattering only between crystals of like masses. The highest phonon is 21.9 meV.", "Phonons under 1.1 meV give half of λ. Phonons this soft may be real, or too soft. In our test, r²SCAN gave Cd such phonons, and over twice its measured λ. By wavevector, under 1% of the zone gives half. The three lowest of the 6 branches give 72%. By the atoms that move, Hg gives 0.00 and Se gives 0.00.", "Transition: the isotropic Eliashberg equations give none down to 0.1 K with an assumed repulsion of μ* = 0.13, or even 0.10.", "The coupling makes the electrons 1 + λ = 1.00 times as heavy, and with that their heat capacity over the temperature is γ = 0.03 mJ/(mol K²) per formula unit. The bands alone give a plasma energy of E = 0.1 eV and a Fermi speed of v = 0.14 × 10⁶ m/s, in the mean over directions. With no isotropic transition, no gap, penetration depth or coherence length is given.", "With an eighth of the points on the mesh for the Fermi surface, λ comes out 80% higher. That is usually mostly the coarser mesh's own error, and no error bar. The density of states on the mesh for the Fermi surface is 138% above the converged one, so λ is probably about as much too high. The figure that is given for the states at the Fermi level is the converged one, and not the mesh's. These numbers are from the run at 17, 35 and 113 Å. Correcting the interpolated phonons on a finer mesh of k-points moves λ by 44%, so it is rougher than usual.", "The remaining notes are on the crystal's structure and ground state.", "The crystal lies 24 meV per atom above another structure of this formula, one from the Materials Project in space group P3_221.", "The ground state's bands, in r²SCAN+rVV10, touch or overlap only slightly, and that functional can close a real gap."], "on_the_method": {"known_error": "In our tests on 11 heavy superconductors it gave 0.4 to 3.4 times the measured transition temperatures, and typically 0.8 times. Those runs had passed the checks that this one failed."}}, "run_times": {"this_property": ["PBEsol single point (2 atoms, 6×6×6 k-mesh): 4 s on 4 vCPUs (AMD EPYC).", "PBEsol relaxation, 2 runs (2 atoms): 7 s (12×12×12 k-mesh, 4 steps) and 7 s (15×15×15 k-mesh, 3 steps) on 4 vCPUs (AMD EPYC).", "PBEsol+SOC DFPT electron–phonon coupling with its ground state, Boltzmann resistivity and Eliashberg equations, stopped by an error (2 atoms, 9×9×9 k-mesh, 3×3×3 q-mesh): 5.6 min on 16 vCPUs (AMD EPYC).", "PBEsol+SOC DFPT electron–phonon coupling with its ground state, Boltzmann resistivity and Eliashberg equations (2 atoms, 8×8×8 k-mesh, 4×4×4 q-mesh, 26×26×26 fine k- and q-mesh): 10 min on 60 vCPUs (Intel Xeon).", "Together these used 11 vCPU-hours."]}}